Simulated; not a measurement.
{"formula": "Sr3B2N4", "space_group": "Pm-3m", "property": "lattice thermal conductivity", "of": {"temperature_K": 300}, "method": {"name": "the phonons' Boltzmann equation with three-phonon, four-phonon and isotope scattering, and wave-like tunnelling between branches, on forces from r²SCAN", "program": "The DFT code, phono3py 4.13 and FourPhonon 1.3, with our own scripts for the force constants", "known_error": "In our tests near 300 K, some in PBEsol, crystals that were too anharmonic for this method or had imaginary modes came out at 0.3 to 4 times the measured value."}, "notes": ["The crystal is taken as perfectly ordered, and any mixing of its elements on one kind of site, as in a solid solution, would usually lower the conductivity, and greatly if their masses differ widely.", "An element's sites are numbered in the order in which the structure lists them.", "Wavevectors q are in the reciprocal axes of the conventional cell.", "The remaining notes are on the crystal's structure and ground state.", "The gap in r²SCAN is typically 20 to 30% too narrow, by our tests."], "caution": "Some of these results are doubtful; see the notes after them.", "structure": {"cell": {"a": 7.635}, "sites": [["Sr", "1a", 0, 0, 0], ["Sr", "8g", 0.263, 0.263, 0.263], ["B", "3c", 0, 0.5, 0.5], ["B", "3d", 0.5, 0, 0], ["N", "6e", 0.325, 0, 0], ["N", "6f", 0.1753, 0.5, 0.5]], "relaxed_in": "r²SCAN", "starting_structure": "a calculated one from the Materials Project"}, "values": {"conductivity_W_per_m_K": null}, "ground_state": {"method": "r²SCAN", "program": "dft", "energy_above_hull_meV_per_atom": 7, "magnetic_order": "none"}, "notes_on_the_results": {"notes": ["The conductivity isn't settled, since the calculation gives its phonons a mean width of 17.8% of their frequencies, counting none as over 100%, which is too wide for the method, whose limit is 8%. That width may be the method's error, since the crystal has stiff bonds, with phonons up to 1790 cm⁻¹, and where such bonds swing, as in a molecular ion, this method can overstate four-phonon scattering. Without four-phonon scattering, whose calculated rates are unsure once they are so high, the mean width would be 6.8%. The fitted force constants give no imaginary phonon.", "The solution itself came to 0.87 W/(m K), as a mean over directions. That and the figures below may be far off, and count as no values. In our tests, crystals that were too anharmonic mostly came out at 0.4 to 0.9 times their measured conductivities, but CuI at 4 times. The force constants were fitted to the forces in 30 randomly displaced supercells, with Born charges found by perturbation theory with r²SCAN.", "The heat capacity is 1.88 MJ/(m³ K). In displacements as large as classical thermal motion's, the cubic forces are 17% of the harmonic ones. The strongest bonds set that figure, which says little of a loosely held atom. Over all the modes, most of which carry little heat, the phonons' widths are on average 17.8% of their frequencies, and would be 6.8% without four-phonon scattering. Four-phonon collisions make 25% of the scattering of those that carry the heat.", "Half of the heat is carried by phonons below 49 cm⁻¹, and nine tenths below 130, in a spectrum that reaches 1790 and whose widest gap runs from 1113 to 1717. Half is carried by free paths of over 3.5 nm, in modes that hold 0.78% of the heat capacity. Half is carried by phonons that are faster than 2.7 km/s, and half by those that live longer than 1.4 ps. These medians follow whichever modes still carry the heat, so more scattering can raise them.", "By frequency, in steps of 20 cm⁻¹ from zero, the shares of the heat are 5, 9, 52, 16, 4, 3, 3, 2, 1 and 1%, with 5% above 200. By branch, counted from the lowest at each wavevector, the first 6 carry 18, 6, 8, 7, 7 and 34%, and the other 75 together 20%.", "These are the 8 modes with the largest shares of the heat on this mesh of 343 wavevectors, each with its number of equivalent wavevectors, its frequency, speed and lifetime, and their joint share: branch 6 at q = (1/7, 0, 0), ×6, 40 cm⁻¹, 6.1 km/s, 6.6 ps, 16.2%; branch 6 at q = (1/7, 1/7, 0), ×12, 49 cm⁻¹, 5.1 km/s, 4.3 ps, 12.6%; branch 1 at q = (2/7, 1/7, 1/7), ×24, 45 cm⁻¹, 2.9 km/s, 2.5 ps, 3.5%; branch 1 at q = (1/7, 1/7, 0), ×12, 22 cm⁻¹, 2.4 km/s, 5.1 ps, 3.2%; branch 6 at q = (1/7, 1/7, 1/7), ×8, 55 cm⁻¹, 4.5 km/s, 2.3 ps, 3.1%; branch 1 at q = (1/7, 0, 0), ×6, 16 cm⁻¹, 2.5 km/s, 6.0 ps, 2.3%; branch 2 at q = (1/7, 0, 0), ×6, 16 cm⁻¹, 2.5 km/s, 6.0 ps, 2.3%; branch 3 at q = (2/7, 1/7, 0), ×24, 45 cm⁻¹, 3.8 km/s, 0.87 ps, 2.2%. The modes nearest Γ also stand for the longer waves that the mesh misses, so their shares, and those of the lowest frequencies, depend on the mesh. The four-phonon rates are sampled at random, so the lifetime and share of a mode that is scattered mostly that way can be far off.", "It would be 38% higher without four-phonon scattering, the same with one isotope of each element, and 1% higher by relaxation times. Tunnelling between modes gives 47% of it, or 0.41 W/(m K), which is left out of the shares of the heat above. Our own correction for the longest sound waves, which phono3py's mesh samples poorly, gives 8% of the conductivity. In grains of 100 nm, whose walls scatter every phonon, it is 0.82 W/(m K), or 94% as much. That includes 0.41 W/(m K) of tunnelling, which was calculated again with the walls' scattering added to the modes' widths. Of the heat in those grains, tunnelling aside, half is carried below 52 cm⁻¹ and nine tenths below 138, and the lowest three branches carry 35%. Tunnelling isn't calculated again for the mean values without four-phonon scattering and with one isotope of each element, but is held at 0.41 W/(m K).", "By the fitted force constants, the lowest optical mode at Γ is 21 cm⁻¹, with 60% of its kinetic energy on Sr (60% on Sr2) and 40% on N (31% on N1); and the lowest mode of the waves that double the cell, at X, is 45 cm⁻¹, moving the atoms mostly across the wavevector, with 80% of its kinetic energy on Sr (80% on Sr2) and 16% on N. Under 40 cm⁻¹ the fit can be off by tens of cm⁻¹, and can hide a weak instability. A mode can be low because its atoms are heavy, so these shares needn't show which atom is held most loosely.", "At 300 K its phonons are strongly damped. Heat then also shifts their frequencies, which is left out, and can change the value by a third or more. The widths and the four-phonon share may be too high, and the conductivity too low, since the crystal has stiff bonds, with phonons up to 1790 cm⁻¹, and where such bonds swing, as in a molecular ion, this method can overstate four-phonon scattering.", "In its harmonic spectrum, by frozen waves, a mode at Γ or on the zone's boundary is too soft, beside the calculation's noise, to be sure of its frequency or that it's real.", "The remaining notes are on the crystal's structure and ground state.", "The crystal lies 7 meV per atom above another structure of this formula, one from OQMD in space group P2_12_12_1."]}, "run_times": {"this_property": ["Drawing of randomly displaced supercells: 2 s on 4 vCPUs (AMD EPYC).", "r²SCAN single point, 34 runs: from 12 s (108 atoms, 4 k-points) to 27 s (135 atoms, 4 k-points) on 16 vCPUs (AMD EPYC), summing to 9.5 min.", "r²SCAN DFPT permittivity and Born charges with their ground state (27 atoms, 32 k-points, further k-points of its own for the field's response): 33 s on 16 vCPUs (AMD EPYC).", "phono3py and FourPhonon, phonon Boltzmann transport with three-phonon scattering and randomly sampled four-phonon processes, after a fit of force constants to given forces (27 atoms, 343 three-phonon q-points): 1.9 min on 16 vCPUs (Intel Xeon).", "Together these used 3.2 vCPU-hours."]}}